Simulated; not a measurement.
{"formula": "Ni7Zn2Ga3", "space_group": "Fmmm", "property": "optical response and colour of a metal", "method": {"name": "r²SCAN", "program": "dft", "known_error": "In our tests on 21 metals, its reflectance near 633 nm missed the measured one by 4 percentage points in the median, but by 19 to 28 in copper, TiN and AuAl₂, and in an earlier test by 38 in VN."}, "notes": ["The spectrum is that of independent particles, without local fields or spin–orbit coupling. The free electrons' damping isn't calculated, but taken as 0.1 eV. The transitions between bands are smeared by 0.1 eV, and their lifetimes, which would smooth peaks and dips, are left out.", "A reflectance is a flat surface's at normal incidence, and the colour is that of its mirror reflection in daylight. They and ε are means over polarisations. The film is free-standing and has that mean ε, and the sunlight is AM1.5G. The sphere is far smaller than the wavelength, and a value for a range is a mean over photon energy.", "The lowest plasmon is taken as the first energy at which ε₁ rises through zero with an ε₂ under 2, or under 5 if that zero is sharp. The strongest peak of energy loss can lie far higher. Over 8 eV ε₁ often grazes zero, so the plasmon can be many eV wide, and another zero could have counted. Its energy hasn't been tested against measurement."], "values": {"unscreened_plasma_energy_of_free_electrons_eV": 4.98, "least_unscreened_plasma_energy_over_polarisations_eV": 3.8, "polarisation_of_plasmon_and_onset": "along b", "lowest_plasmon_eV": 16.34, "interband_onset_eV": null, "reflectance_percent": {"450 nm": 41, "550 nm": 57, "633 nm": 63, "650 nm": 63}, "permittivity_at_633_nm": {"ε1": -8.5, "ε2": 15}, "interband_ε2": {"0.5 eV": 60, "0.75 eV": 36, "1 eV": 33, "1.25 eV": 29, "1.5 eV": 22, "2 eV": 14, "3 eV": 8.4, "5 eV": 10}, "plasmonic_quality_−ε1/ε2_at_633_nm": 0.56, "colour_CIELAB": {"L*": 80, "a*": 0, "b*": 15, "C*": 15}, "sunlight_absorbed_by_an_opaque_piece_percent": 38, "daylight_through_a_10_nm_film_percent": 35, "width_of_hyperbolic_range_eV": 0.0, "absorption_of_a_small_sphere_in_water_um2_per_um3": {"400 to 700 nm": 23, "700 to 1350 nm": 4.9}, "mean_interband_ε2_from_800_to_2500_nm": 34}, "structure": {"cell": {"a": 5.294, "b": 6.564, "c": 15.89}, "sites": [["Ni", "4a", 0, 0, 0], ["Ni", "8f", 0.25, 0.25, 0.25], ["Ni", "16j", 0.25, 0.25, 0.0821], ["Zn", "8i", 0, 0, 0.3325], ["Ga", "4b", 0, 0, 0.5], ["Ga", "8i", 0, 0, 0.1613]], "relaxed_in": "r²SCAN", "starting_structure": "a calculated one from the Alexandria database"}, "ground_state": {"method": "r²SCAN", "program": "dft", "energy_above_hull_meV_per_atom": 17, "magnetic_order": "none"}, "notes_on_the_results": {"notes": ["The free electrons' plasma energy is 4.98 eV (4.3 along a, 6.4 along b and 3.8 along c). The plasmon is given for light polarised along b, where the crystal conducts best. That polarisation's ε₁ first rises through zero at 3.41 eV, but with an ε₂ of 7.8 that is too damped to count as a plasmon. The lowest zero that is sharp, or has little loss, is the plasmon at 16.34 eV.", "Up to 8 eV, the mean ε₂ of the transitions between bands has a local peak of 13 at 4.6 eV. For light polarised along b, the ε₂ of the transitions between bands is already over 1 at 0.3 eV, the lowest energy that is looked at, so no onset is given. A clear window, in which it stays under 1 just above the plasmon, is looked for only where the plasmon lies under 5 eV.", "At 633 nm, by axis, ε is −5.8 + 16i along a, −13 + 15i along b and −6.4 + 16i along c. Depending on the polarisation, it reflects 58% along a, 70% along b and 59% along c, a contrast of 12 points.", "Between 0.5 and 5 eV, a small sphere of it in water absorbs with its most prominent peak at 3.40 eV, where its cross-section for each volume is 33 μm² per μm³ and ε is −0.09 + 7.8i for the polarisation that absorbs most. By 5 eV that cross-section has risen further, to 50. The sphere's plasmon needs ε₁ near −3.5 and a small ε₂.", "From 2.72 eV to 3.41 eV, ε₁ is negative for one polarisation and positive for another, and that is the widest of several such stretches. But to count as hyperbolic it has to be larger in size than ε₂ in both, and no such range is 0.05 eV wide. Within that stretch it comes nearest at 2.90 eV, where ε is 1.6 + 8.1i along a, −1.8 + 8.5i along b and 1.3 + 8.0i along c."]}, "run_times": {"this_property": ["r²SCAN single point with independent-particle optics (12 atoms, 432 k-points, 216-point k-mesh for the optics, 179 bands, k·p interpolation between the k-points): 3.6 min on 4 vCPUs (AMD EPYC)."]}}